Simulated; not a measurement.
{"formula": "C30H14CuF8O4", "space_group": "P-1", "property": "refractive index and optical absorption", "method": {"name": "r²SCAN+rVV10 by independent particles, moved to HSE06's gap, without excitons, local fields, phonons or spin–orbit coupling", "program": "dft", "known_error": "We have no test on magnets, and in our tests on 54 other crystals with direct gaps over 1.2 eV, it missed the refractive index measured below the gap by 3% on average."}, "notes": ["In a magnet one shift for all transitions is crude, and those within an ion's own shell, which colour many such crystals, are missing. Local fields, which are strong in a molecule or a molecular ion, would lower the index most along its bonds, and can halve the birefringence, though they hardly changed a carbonate's.", "The onsets share the error of HSE06's gap. In our tests on nine magnetic oxides of copper, HSE06's gap was always wider than the measured one, by 1.4 eV on average.", "Coordinates of k are in the reciprocal axes of the conventional cell.", "The remaining notes are on the crystal's structure and ground state.", "Without a U, the gap in r²SCAN+rVV10 of a compound with moments on an open d shell can be several times too narrow.", "r²SCAN+rVV10 can choose the wrong magnetic order, or give one to a crystal that really has none."], "caution": "The crystal's structure or ground state is in some doubt; see the notes after the results.", "structure": {"cell": {"a": 7.075, "b": 7.113, "c": 12.154, "alpha": 97.98, "beta": 101.33, "gamma": 96.56}, "sites": [["Cu", "1a", 0, 0, 0], ["H", "2i", 0.003, 0.3714, 0.652], ["H", "2i", 0.151, 0.3772, 0.9228], ["H", "2i", 0.2136, 0.6777, 0.8431], ["H", "2i", 0.2833, 0.7921, 0.4995], ["H", "2i", 0.3357, 0.3938, 0.6106], ["H", "2i", 0.3236, 0.9017, 0.3218], ["H", "2i", 0.4869, 0.2572, 0.2324], ["C", "2i", 0.0233, 0.3088, 0.5694], ["C", "2i", 0.0758, 0.1466, 0.3545], ["C", "2i", 0.1079, 0.8588, 0.6192], ["C", "2i", 0.1031, 0.0526, 0.2426], ["C", "2i", 0.1369, 0.7815, 0.5141], ["C", "2i", 0.2092, 0.3208, 0.5476], ["C", "2i", 0.2304, 0.2394, 0.4418], ["C", "2i", 0.2391, 0.9244, 0.2417], ["C", "2i", 0.2704, 0.823, 0.1417], ["C", "2i", 0.2797, 0.4081, 0.8888], ["C", "2i", 0.3152, 0.5746, 0.8435], ["C", "2i", 0.3901, 0.5207, 0.1961], ["C", "2i", 0.4159, 0.2831, 0.8931], ["C", "2i", 0.4167, 0.6876, 0.1502], ["C", "2i", 0.4823, 0.6128, 0.8016], ["O", "2i", -0.0032, 0.0946, 0.155], ["O", "2i", 0.1841, 0.8329, 0.041], ["F", "2i", 0.2291, 0.487, 0.2386], ["F", "2i", 0.2631, 0.9506, 0.6983], ["F", "2i", 0.3869, 0.1252, 0.9397], ["F", "2i", 0.4118, 0.2533, 0.4212]], "relaxed_in": "r²SCAN+rVV10", "starting_structure": "a measured one from the Crystallography Open Database"}, "values": {"refractive_index_at_long_wavelengths": 1.75, "electronic_permittivity": 3.06, "refractive_index_at_589_nm": 1.79, "refractive_index_at_589_nm_by_polarisation": {"at 33° from b": 1.66, "at 36° from c": 1.77, "at 37° from a": 1.93}, "birefringence_at_long_wavelengths": 0.232, "birefringence_at_589_nm": 0.269, "abbe_number": 23, "onset_of_direct_absorption_at_1_per_μm_eV": 4.08, "onset_above_band_gap_eV": 0.34, "onset_of_direct_absorption_at_10_per_μm_eV": 4.58, "direct_absorption_at_589_nm_per_μm": 0, "efficiency_of_an_ideal_solar_cell_0.5_μm_thick_by_direct_absorption_percent": 0.0}, "ground_state": {"method": "r²SCAN+rVV10", "program": "dft", "energy_above_hull_meV_per_atom": 321, "magnetic_order": "ferromagnetic", "kind_of_order_is_decided_in_this_method": false}, "notes_on_the_results": {"notes": ["Every transition is moved up by 1.60 eV, which makes the least direct gap 3.77 eV, as in HSE06. The band gap in HSE06 is 3.73 eV, and without phonons nothing is absorbed between the two.", "The transition across r²SCAN+rVV10's least direct gap, at the zone-boundary point k = (−0.5, 0.5, 0.5), is forbidden or nearly so: its Kane energy 2|p|²/m is under 0.01 eV. The first transition at that point whose mean Kane energy is 1 eV or more lies 0.90 eV higher.", "Direct absorption that is under 1 per μm, but can still matter in a thick piece, begins at the least direct gap of 3.77 eV.", "Some polarisation reaches 1 per μm at 4.05 eV, and at 4.85 eV all of them do, a spread of 0.80 eV. The first polarisation lies at 46° from a and the last at 42° from b, 82° apart. In between, the strongest absorption falls back to 2.0 per μm, at 4.38 eV.", "Up to 11 eV, the mean ε₂, smoothed by 0.1 eV, has peaks of 3.1 at 4.8 eV, 1.3 at 5.8 eV, 6.2 at 7.0 eV and 0.95 at 8.5 eV.", "The remaining notes are on the crystal's structure and ground state.", "The magnetic order is undecided, since the lowest states are too close to rank with confidence. The spins lie 7.1 Å or more apart and hardly couple, so they would be paramagnetic at all but the lowest temperatures."]}, "run_times": {"this_property": ["HSE06 single point with band energies (57 atoms, 18 k-points, bands at 7 k-points, spin-polarised): 1.7 min on 32 vCPUs (Intel Xeon).", "r²SCAN+rVV10 single point with independent-particle optics (57 atoms, 90 k-points, 258 bands, k·p interpolation between the k-points, spin-polarised): 2.3 min on 16 vCPUs (AMD EPYC).", "r²SCAN+rVV10 single point with independent-particle optics (57 atoms, 90 k-points, 1 k-point for the optics, 75 empty bands, spin-polarised): 4.0 min on 16 vCPUs (Intel Xeon).", "Together these used 2.6 vCPU-hours."]}}